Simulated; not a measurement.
{"property": "how strain changes a point defect's energies", "host": "bcc Nb", "formula": "Nb", "defect": "Ag on a site of Nb", "symbol": "Ag_Nb", "method": "Plane-wave PAW DFT, in a supercell of 128 sites with 6×6×6 k-points, Methfessel–Paxton smearing of 0.2 eV and the defect's own symmetry, at 0 K and without vibrations, dispersion or spin–orbit coupling. It started on that site and was rattled and relaxed, and no other site was searched. PBEsol relaxed the atoms to 0.005 eV/Å without strain, and to 0.01 at each strain of the series. r²SCAN and RPBE each moved the atoms again, without strain. Each method has its own lattice and elastic constants, and its cutoff's middle is 390 eV in PBEsol, 450 eV in r²SCAN and 390 eV in RPBE. Each relaxed cell was searched for lower electronic states of that symmetry. A strained one starts from the unstrained structure and magnetic order, so another form may come lower under strain. Dipoles come from the stress less the perfect supercell's, averaged over the defect's own symmetry.", "known_error": "On about 4×4×4 k-points the main method (PBEsol, or RPBE in Fe, Co and Ni) missed 63 measured volumes of solutes and vacancies in elemental metals by just over 25% of their mean size on average, with every clear sign right, which narrowly fails a mark that was set beforehand. It was worst in iron and for both vacancies that were checked, whose contractions came out about twice the measured ones. No compound was checked. The series' departures from straight lines depend on the k-mesh, and are unsure.", "definitions": "Strain and stress are positive in tension. The conventional cell's a lies along x and its b in the plane of x and y, and tensors are listed as xx, yy, zz, yz, xz and xy. The elastic dipole is minus the formation energy's slope in the strain, with the atoms' chemical potentials fixed. The relaxation volume is that energy's slope in the pressure, where 1 Å³ is 6.24 meV/GPa. It's the crystal's change of volume at a fixed number of sites. An atom's listed neighbours are only its nearest, and may leave out bonds that are over about a tenth longer. Under biaxial strain the crystal is a film on the named plane with a free face, and under uniaxial stress a bar along the named direction with free sides, both by linear elasticity.", "notes": ["PBEsol's C44 for niobium is about half the measured one."], "host_crystal": {"space_group": "Im-3m", "a_b_c_Å": {"PBEsol": [3.271, 3.271, 3.271], "r²SCAN": [3.303, 3.303, 3.303], "RPBE": [3.329, 3.329, 3.329]}, "volume_per_atom_Å3": {"PBEsol": 17.51, "r²SCAN": 18.02, "RPBE": 18.45}, "bulk_modulus_GPa": {"PBEsol": 182, "r²SCAN": 175, "RPBE": 163}, "elastic_constants_in_PBEsol_GPa": {"C11": 265, "C12": 141, "C44": 15}}, "structure_in_PBEsol": {"point_group_within_0.04_Å": "m-3m", "in_words": "One Ag has 8 Nb at 2.88 Å, and lies on a site of Nb, which in the perfect crystal has 8 neighbours at a mean 2.83 Å.", "nearest_atoms_Å": ["Ag 0.00 0.00 0.00", "Nb 1.67 1.67 -1.67", "Nb -1.67 -1.67 1.67", "Nb -1.67 -1.67 -1.67", "Nb -1.67 1.67 -1.67", "Nb 1.67 1.67 1.67", "Nb 1.67 -1.67 -1.67", "Nb 1.67 -1.67 1.67", "Nb -1.67 1.67 1.67"]}, "Bader_charges_and_volumes_in_PBEsol": "Ag -1.00 e and 19.7 Å³", "elastic_dipole_eV": {"PBEsol": [-1.2, -1.2, -1.2, 0.0, 0.0, 0.0], "r²SCAN": [-1.2, -1.2, -1.2, 0.0, 0.0, 0.0], "RPBE": [-0.4, -0.4, -0.4, 0.0, 0.0, 0.0]}, "relaxation_volume_Å3": {"PBEsol": -1.1, "r²SCAN": -1.1, "RPBE": -0.4}, "slopes_of_the_formation_energy": {"meV_per_%_of_biaxial_strain": {"(1 1 0)": {"PBEsol": 6, "r²SCAN": 5, "RPBE": 2}}, "meV_per_%_of_strain_under_uniaxial_stress": {"[1 0 0]": {"PBEsol": 4, "r²SCAN": 4, "RPBE": 1}}}, "agreement_of_the_methods": "Each of the defect's volumes and slopes has 3 methods. Of the 1 that aren't close to zero, they agree on every sign, and their range is a median 62% of the largest size.", "series_in_PBEsol": {"hydrostatic_pressure": {"volume_change_%": [-1.5, 0.0, 1.5], "pressure_GPa": [2.82, 0.0, -2.65], "defect": {"change_in_formation_energy_meV": [-20, 0, 17], "mean_distance_from_Ag_to_its_8_nearest_Nb_Å": [2.865, 2.883, 2.901]}}, "biaxial_strain_on_(1 1 0)": {"strain_%": [-2.0, -1.0, 0.0, 1.0, 2.0], "stress_GPa": [-2.98, -1.47, 0.0, 1.09, 1.8], "volume_change_per_unit_strain": 0.49, "defect": {"change_in_formation_energy_meV": [-6, -7, 0, 6, 40], "mean_distance_from_Ag_to_its_8_nearest_Nb_Å": [2.868, 2.876, 2.883, 2.887, 2.89]}}, "uniaxial_stress_along_[1 0 0]": {"strain_%": [-1.0, 0.0, 1.0], "stress_GPa": [-1.64, 0.0, 1.69], "volume_change_per_unit_strain": 0.3, "defect": {"change_in_formation_energy_meV": [-6, 0, 2], "mean_distance_from_Ag_to_its_8_nearest_Nb_Å": [2.879, 2.883, 2.886]}}}, "run_times": ["PBEsol relaxation, in the DFT code (128 atoms): 351 s on 32 vCPUs (Intel Xeon).", "PBEsol relaxation and search for lower states of the perfect supercell, in the DFT code (128 atoms): 96 s on 32 vCPUs (AMD EPYC).", "PBEsol relaxation and search for lower states, in the DFT code (128 atoms): 559 s on 32 vCPUs (AMD EPYC 9755).", "PBEsol relaxations and searches for lower states under strain of the perfect supercell, in the DFT code, 3 runs (128 atoms): 195 to 1,196 s each on 32 vCPUs (AMD EPYC).", "PBEsol relaxations and searches for lower states under strain, in the DFT code, 3 runs (128 atoms): 781 to 1,905 s each on 32 vCPUs (AMD EPYC, Intel Xeon).", "r²SCAN relaxation and search for lower states of the perfect supercell, in the DFT code (128 atoms): 121 s on 32 vCPUs (AMD EPYC).", "r²SCAN relaxation and search for lower states, in the DFT code (128 atoms): 1,016 s on 32 vCPUs (AMD EPYC).", "RPBE relaxation and search for lower states of the perfect supercell, in the DFT code (128 atoms): 129 s on 32 vCPUs (AMD EPYC).", "RPBE relaxation and search for lower states, in the DFT code (128 atoms): 439 s on 32 vCPUs (AMD EPYC 9755)."]}